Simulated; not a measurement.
{"formula": "Ag2SiTe2Se", "space_group": "Cmc2_1", "property": "Raman spectrum", "method": {"name": "harmonic modes at Γ, from force constants by displacements in r²SCAN+rVV10, and Born charges and Raman tensors by perturbation theory in r²SCAN, with Placzek's formula for a powder's areas at 532 nm and 300 K, off resonance", "program": "The DFT code, with our own scripts for the modes, their symmetries and their areas", "known_error": "In our tests on 40 insulators, half of 110 measured Raman lines were met within 1.4%, and nine in ten within 7%; the line of largest area was the one that is measured strongest in 8 of 10 crystals (whose spectra we took from memory), and no efficiency was set against a measured one."}, "notes": ["Strongest means of largest area. Widths aren't calculated, and a narrow line may stand taller.", "Only a few kinds of bond are examined in naming a mode's motion, so it may also stretch others.", "Stability away from Γ wasn't calculated.", "The values leave out spin–orbit coupling.", "The remaining notes are on the crystal's structure and ground state.", "r²SCAN+rVV10 puts Cu's and Ag's filled d levels too high, so such a compound's gap is typically 0.6 to 1.1 eV too narrow, and can close."], "caution": "Some of these results are doubtful; see the notes after them.", "structure": {"cell": {"a": 13.035, "b": 7.463, "c": 6.873}, "sites": [["Ag", "8b", 0.1475, 0.1585, 0], ["Si", "4a", 0, 0.355, 0.4885], ["Te", "8b", 0.1591, 0.1973, 0.3965], ["Se", "4a", 0, 0.3593, 0.8442]], "relaxed_in": "r²SCAN+rVV10", "starting_structure": "a calculated one from the Alexandria database"}, "values": {"lines_allowed_by_symmetry": 33, "strongest_line_cm-1": 171, "strongest_line_percent_of_area": 29, "strongest_line_efficiency_1e-9_per_cm_per_sr": 11000, "total_efficiency_1e-9_per_cm_per_sr": 36000, "lines": [{"frequency_cm-1": 20, "symmetry": "A2", "area_percent_of_strongest": null, "kinetic_energy_and_motion": "Ag 62%, Te 32%"}, {"frequency_cm-1": 25, "symmetry": "A1", "area_percent_of_strongest": null, "kinetic_energy_and_motion": "Ag 57%, Te 39%"}, {"frequency_cm-1": 32, "symmetry": "B1", "area_percent_of_strongest": null, "kinetic_energy_and_motion": "Ag 57%, Te 42%"}, {"frequency_cm-1": 33, "symmetry": "A2", "area_percent_of_strongest": null, "kinetic_energy_and_motion": "Ag 63%, Te 24%"}, {"frequency_cm-1": 40, "symmetry": "B2", "area_percent_of_strongest": null, "kinetic_energy_and_motion": "Ag 71%, Te 17%"}, {"frequency_cm-1": 43, "symmetry": "A1", "area_percent_of_strongest": null, "kinetic_energy_and_motion": "Ag 72%"}, {"frequency_cm-1": 54, "symmetry": "B1", "area_percent_of_strongest": 2, "kinetic_energy_and_motion": "Ag 59%, Te 32%"}, {"frequency_cm-1": 58, "symmetry": "B2", "area_percent_of_strongest": 18, "kinetic_energy_and_motion": "Ag 63%, Te 29%"}, {"frequency_cm-1": 62, "symmetry": "A2", "area_percent_of_strongest": 10, "kinetic_energy_and_motion": "Te 48%, Ag 47%"}, {"frequency_cm-1": 85, "symmetry": "B1", "area_percent_of_strongest": 6, "kinetic_energy_and_motion": "Ag 73%, Te 18%"}, {"frequency_cm-1": 95, "symmetry": "A1", "area_percent_of_strongest": 9, "kinetic_energy_and_motion": "Se 50%, Ag 32%, Si 18%"}, {"frequency_cm-1": 96, "symmetry": "A2", "area_percent_of_strongest": "<1", "kinetic_energy_and_motion": "Te 54%, Ag 40%"}, {"frequency_cm-1": 107, "symmetry": "B2", "area_percent_of_strongest": "<1", "kinetic_energy_and_motion": "Ag 60%, Te 19%, Se 16%"}, {"frequency_cm-1": 110, "symmetry": "B1", "area_percent_of_strongest": "<1", "kinetic_energy_and_motion": "Te 67%, Se 30%"}, {"frequency_cm-1": 111, "symmetry": "A2", "area_percent_of_strongest": "<1", "kinetic_energy_and_motion": "Te 51%, Se 34%"}, {"frequency_cm-1": 123, "symmetry": "A1", "area_percent_of_strongest": 4, "kinetic_energy_and_motion": "Ag 45%, Te 43%"}, {"frequency_cm-1": 133, "symmetry": "B2", "area_percent_of_strongest": 2, "kinetic_energy_and_motion": "Te 67%, Ag 30%"}, {"frequency_cm-1": 138, "symmetry": "A1", "area_percent_of_strongest": 28, "kinetic_energy_and_motion": "Te 59%, Ag 29%"}, {"frequency_cm-1": 138, "symmetry": "A2", "area_percent_of_strongest": 7, "kinetic_energy_and_motion": "Te 57%, Ag 40%"}, {"frequency_cm-1": 142, "symmetry": "B1", "area_percent_of_strongest": 9, "kinetic_energy_and_motion": "Te 53%, Ag 43%"}, {"frequency_cm-1": 142, "symmetry": "B2", "area_percent_of_strongest": "<1", "kinetic_energy_and_motion": "Te 72%, Ag 25%"}, {"frequency_cm-1": 144, "symmetry": "A1", "area_percent_of_strongest": 30, "kinetic_energy_and_motion": "Te 69%, Ag 25%"}, {"frequency_cm-1": 148, "symmetry": "A2", "area_percent_of_strongest": 10, "kinetic_energy_and_motion": "Se 44%, Ag 33%, Te 23%"}, {"frequency_cm-1": 152, "symmetry": "B1", "area_percent_of_strongest": 5, "kinetic_energy_and_motion": "Se 40%, Te 32%, Ag 27%"}, {"frequency_cm-1": 153, "symmetry": "B2", "area_percent_of_strongest": 22, "kinetic_energy_and_motion": "Se 72%"}, {"frequency_cm-1": 171, "symmetry": "A1", "area_percent_of_strongest": 100, "kinetic_energy_and_motion": "Se 69%, Te 25%"}, {"frequency_cm-1": 178, "symmetry": "B2", "area_percent_of_strongest": 1, "kinetic_energy_and_motion": "Se 64%, Te 33%"}, {"frequency_cm-1": 277, "symmetry": "A1", "area_percent_of_strongest": 2, "kinetic_energy_and_motion": "Si 73%, Se 26%; stretches Si–Se"}, {"frequency_cm-1": 292, "symmetry": "B2", "area_percent_of_strongest": 9, "kinetic_energy_and_motion": "Si 89%; stretches Si–Se"}, {"frequency_cm-1": 350, "symmetry": "A1", "area_percent_of_strongest": 54, "kinetic_energy_and_motion": "Si 87%; stretches Si–Se and Si–Te"}, {"frequency_cm-1": 367, "symmetry": "B2", "area_percent_of_strongest": 7, "kinetic_energy_and_motion": "Si 85%; stretches Si–Se"}, {"frequency_cm-1": 378, "symmetry": "B1", "area_percent_of_strongest": 3, "kinetic_energy_and_motion": "Si 88%; stretches Si–Te"}, {"frequency_cm-1": 383, "symmetry": "A2", "area_percent_of_strongest": 3, "kinetic_energy_and_motion": "Si 89%; stretches Si–Te"}], "optical_modes_by_where_symmetry_allows_them": {"Raman": "8A2", "Raman and infrared": "9A1 + 7B1 + 9B2"}, "mean_electronic_permittivity": 9.71}, "ground_state": {"method": "r²SCAN+rVV10", "program": "dft", "energy_above_hull_meV_per_atom": 69, "magnetic_order": "none"}, "notes_on_the_results": {"notes": ["Its lines under 50 cm⁻¹ aren't counted among the strongest, in the shares or in the efficiencies. They lie close to the laser's own line, and their areas go nearly as the inverse square of an unsure frequency. As calculated, and in percent of the strongest line above 50 cm⁻¹, those areas are under 1 at 20, 20 at 25, 30 at 32, 1 at 33, 13 at 40 and 10 at 43 cm⁻¹.", "In the vibration at 171 cm⁻¹, with the largest move of an atom taken as 0.1 Å, the first-order changes of length include +0.04 to +0.06 Å for Si–Se (2.35 to 2.45 Å long, and changing most at 2.45), +0.03 Å for Si–Te (2.47 Å long), −0.08 Å for Ag–Se (2.66 Å long) and −0.03 to +0.01 Å for Ag–Te (2.74 to 2.83 Å long, and changing most at 2.75).", "With a least direct gap of only 1.01 eV in r²SCAN+rVV10, the Raman strengths are rough, and in our test a gap of 1.2 eV gave ZnO the wrong strongest line. They grow fast as a gap narrows, so any error in the gap shows in them, and a laser of 2.33 eV that is near the real gap, or above it, gives other strengths, by resonance.", "Polar modes are given at their transverse frequencies, with only the Raman area that is scattered within about 15 cm⁻¹ of those. Their longitudinal and oblique waves scatter at other frequencies, up to 392 cm⁻¹, and are left out of the lines, the total and the shares."]}, "run_times": {"this_property": ["r²SCAN+rVV10 finite-difference Γ-point phonons with their ground state (12 atoms, 72 k-points): 3.0 min on 16 vCPUs (AMD EPYC).", "r²SCAN DFPT permittivity and Born charges with their ground state (12 atoms, 72 k-points, 252-point k-mesh for the density and further k-points of its own for the field's response): 4.8 min on 16 vCPUs (AMD EPYC).", "r²SCAN DFPT Raman tensors and χ⁽²⁾ with their ground state (12 atoms, 36 k-points, 810-point k-mesh for the density and further k-points of its own for the field's response): 64 min on 16 vCPUs (Intel Xeon).", "Together these used 19 vCPU-hours."]}}